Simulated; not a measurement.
{"formula": "K4Nb6O17", "space_group": "Pnma", "property": "relaxed structure and ground state", "method": {"name": "PBE", "program": "dft", "in_general": "The crystal is relaxed with density functional theory in a plane-wave PAW code, using PBE, a GGA functional, with spin. DFT starts from a learned potential's guess (PET-MAD or PET-OMat) where that lies near the starting structure, and from the starting structure too where the guess goes far. A few collinear magnetic orders are tried wherever a moment survives, and the relaxation keeps the starting symmetry unless such an order lowers it. All this is at 0 K, for perfectly ordered crystals, without zero-point energy, spin–orbit coupling, a Hubbard U or long-range dispersion forces."}, "values": {"volume_Å3_per_atom": 16.1, "density_g_per_cm3": 3.76, "formation_energy_eV_per_atom": -2.589, "band_gap_eV": 2.84, "least_direct_gap_eV": 2.84, "magnetic_order": "none"}, "structure": {"cell": {"a": 33.676, "b": 7.88, "c": 6.554}, "sites": [["K", "4c", 0.0178, 0.25, 0.2281], ["K", "4c", 0.0825, 0.25, 0.6656], ["K", "4c", 0.2178, 0.25, 0.3321], ["K", "4c", 0.2818, 0.25, 0.8347], ["Nb", "4c", 0.4052, 0.25, 0.3504], ["Nb", "4c", 0.4505, 0.25, 0.8071], ["Nb", "8d", 0.1256, 0.007, 0.2264], ["Nb", "8d", 0.1738, 0.0027, 0.7824], ["O", "4c", 0.0021, 0.25, 0.6356], ["O", "4c", 0.1199, 0.25, 0.204], ["O", "4c", 0.1683, 0.25, 0.7634], ["O", "4c", 0.3431, 0.25, 0.2736], ["O", "4c", 0.3804, 0.25, 0.6878], ["O", "4c", 0.4294, 0.25, 0.0997], ["O", "4c", 0.4539, 0.25, 0.5047], ["O", "8d", 0.0684, 0.5117, 0.2985], ["O", "8d", 0.1083, 0.5129, 0.9018], ["O", "8d", 0.1485, 0.0026, 0.484], ["O", "8d", 0.1784, 0.5007, 0.0792], ["O", "8d", 0.2241, 0.5235, 0.7014]], "relaxed_in": "PBE", "starting_structure": "a measured one from the Crystallography Open Database", "before_relaxation": {"space_group": "Pna2_1", "cell": {"a": 33.21, "b": 6.46, "c": 7.83}, "sites": [["K", "4a", 0.0214, 0.2052, 0], ["K", "4a", 0.0819, 0.6661, 0.0043], ["K", "4a", 0.2177, 0.3547, 0.0033], ["K", "4a", 0.2209, 0.3489, 0.5058], ["Nb", "4a", 0.0499, 0.3198, 0.4928], ["Nb", "4a", 0.0954, 0.8631, 0.4925], ["Nb", "4a", 0.1252, 0.2442, 0.7553], ["Nb", "4a", 0.1272, 0.2325, 0.2395], ["Nb", "4a", 0.1741, 0.7941, 0.2464], ["Nb", "4a", 0.1741, 0.7983, 0.7542], ["O", "4a", 0.004, 0.6252, 0.9784], ["O", "4a", 0.0426, 0.017, 0.5188], ["O", "4a", 0.0683, 0.29, 0.24], ["O", "4a", 0.068, 0.3289, 0.7314], ["O", "4a", 0.0737, 0.6126, 0.4762], ["O", "4a", 0.1026, 0.9271, 0.2657], ["O", "4a", 0.1099, 0.9082, 0.7353], ["O", "4a", 0.1169, 0.2186, 0.9975], ["O", "4a", 0.1209, 0.1888, 0.4943], ["O", "4a", 0.1445, 0.5024, 0.7411], ["O", "4a", 0.1536, 0.4838, 0.2353], ["O", "4a", 0.1561, 0.777, 0.5152], ["O", "4a", 0.1676, 0.7673, 0.0042], ["O", "4a", 0.1783, 0.0952, 0.7489], ["O", "4a", 0.1902, 0.0843, 0.2451], ["O", "4a", 0.2219, 0.7217, 0.7111], ["O", "4a", 0.2279, 0.7214, 0.268]]}}, "measured": ["The calculation began from the structure of COD 1001842 (Gasperin and Bihan, Journal of Solid State Chemistry, 1982, doi:10.1016/0022-4596(82)90251-1)."], "notes_on_the_results": {"notes": ["Relaxed K₄Nb₆O₁₇: space group Pnma, 108 atoms in the primitive cell, 16.10 Å³ per atom, 3.76 g/cm³", "The crystal began in space group Pna2_1 with 108 atoms in the primitive cell, and ended within 0.03 Å of this higher symmetry.", "Neighbours: K1 has 5 O (4 at 2.64 to 2.72 and 1 at 3.18 Å) [1 more O at 3.44 Å]. K2 has 9 O at 2.71 to 3.28 Å [1 more O at 3.75 Å]. K3 has 9 O at 2.78 to 3.28 Å [1 more O at 3.40 Å]. K4 has 8 O at 2.91 to 3.23 Å [2 more O at 3.46 to 3.54 Å]. Nb1 and Nb3 have 6 O at 1.84 to 2.36 Å [NbO₆ octahedron, uneven bonds, angles 76 to 105°]. Nb2 has 6 O (5 at 1.78 to 2.05 and 1 at 2.49 Å) [NbO₆ octahedron, uneven bonds, angles 72 to 109°]. Nb4 has 6 O at 1.79 to 2.34 Å [NbO₆ octahedron, uneven bonds, angles 73 to 103°]. O1 has 1 Nb at 1.78 Å and 2 K at 2.71 and 2.72 Å. O2 and O6 have 2 Nb at 1.84 to 2.05 Å (166 to 174° apart) and 1 K at 3.18 to 3.28 Å. O3 has 2 Nb at 1.96 Å (167° apart) and 2 K at 2.96 and 3.28 Å. O4 has 3 Nb (2 at 2.07 and 1 at 2.15 Å). O5 has 4 Nb (2 at 2.05, 1 at 2.36 and 1 at 2.49 Å, the nearest two 162° apart). O7 has 2 Nb at 1.93 and 1.99 Å (118° apart) and 1 K at 2.64 Å. O8 has 2 Nb at 1.98 and 1.99 Å (113° apart) and 2 K at 2.71 and 3.20 Å. O9 has 3 Nb (1 at 1.95, 1 at 2.21 and 1 at 2.34 Å) and 1 K at 2.73 Å. O10 has 2 Nb at 1.86 and 2.13 Å (178° apart) and 3 K (1 at 3.19, 1 at 3.20 and 1 at 3.23 Å). O11 has 2 Nb at 1.95 and 2.02 Å (114° apart) and 2 K at 2.90 and 2.91 Å. O12 has 1 Nb at 1.79 Å and 4 K at 2.78 to 3.25 Å. The shortest Nb–Nb distance is 3.31 Å, K–K 3.60 Å and K–Nb 3.71 Å.", "DFT ends in this structure both from the starting structure and from a learned potential's guess.", "Formation energy: −2.589 eV per atom, from bcc K (space group Im-3m), bcc Nb (space group Im-3m) and O₂ molecules.", "Magnetism: no moments survive from a start with parallel spins.", "Band gap (PBE): 2.84 eV, direct, at Γ. The valence bands are as high at a point near k = (0, 0, 0.27), to within 0.01 eV. Here k is in the reciprocal axes of the conventional cell."]}, "run_times": {"this_calculation": ["The learned potential PET-MAD, first guess at the structure, which DFT may not use (108 atoms): 39 s on 4 vCPUs (AMD EPYC).", "PBE single point, 2 runs (108 atoms, 12 k-points, spin-polarised): 75 s to 3.9 min each on 16 vCPUs.", "PBE relaxation, 3 runs (108 atoms): from 71 s (24 k-points, 2 steps) to 3.3 min (12 k-points, 12 steps) on 16 vCPUs, summing to 5.7 min.", "PBE single point with band energies, 2 runs (108 atoms, 12 k-points): 1.8 min (bands at 37 k-points) and 2.1 min (bands at 15 k-points) on 16 vCPUs (AMD EPYC).", "Together these used 4.0 vCPU-hours."]}}